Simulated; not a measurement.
{"formula": "Ba4RhCl3", "space_group": "P2/c", "property": "relaxed structure and formation energy", "method": {"name": "r²SCAN+rVV10", "program": "dft"}, "notes": ["A learned potential took the relaxation's first steps, and DFT finished it. No distortion of lower symmetry was looked for, except any that an order of spins or orbitals brings, so the crystal may be unstable against one.", "In our tests the cohesive energies of 22 transition metals missed by 0.4 eV per atom on average, and a compound carries its elements' errors in proportion.", "A label such as Ba1 counts that element's sites, in the structure's order.", "The formation energy is relative to bcc Ba, fcc Rh and Cl₂ molecules.", "Our list of phases has no other structure of this formula, so none was compared.", "Its gap is called direct or indirect in the zone of the magnetic cell, which is twice as large as the crystal's primitive cell and folds its bands.", "r²SCAN+rVV10 can choose the wrong magnetic order, or give one to a crystal that really has none."], "values": {"formation_energy_eV_per_atom": -1.746, "energy_above_hull_meV_per_atom": 41, "cohesive_energy_eV_per_atom": 4.08, "band_gap_eV": 0.09, "gap_is_direct": false, "least_direct_gap_eV": 0.18, "density_g_per_cm3": 4.65, "volume_Å3_per_atom": 33.82, "magnetic_order": "antiferromagnetic", "kind_of_order_is_decided_in_this_method": true, "net_moment_μB_per_formula_unit": 0.0, "dimensions_of_bonding": 3, "is_polar": false, "nearest_neighbours_Å": {"Ba–Rh": 2.86, "Ba–Cl": 3.13}, "neighbours": {"Ba1": "2 Rh at 3.10 and 3.19 Å and 4 Cl at 3.30 to 3.56 Å", "Ba2": "1 Rh at 2.86 Å and 5 Cl at 3.13 to 3.38 Å", "Rh": "6 Ba (2 at 2.86, 2 at 3.10 and 2 at 3.19 Å) [octahedron, uneven bonds, angles 84 to 95°]", "Cl1": "6 Ba (2 at 3.17, 2 at 3.32 and 2 at 3.33 Å)", "Cl2": "6 Ba (2 at 3.13, 2 at 3.30 and 2 at 3.37 Å)", "Cl3": "6 Ba (2 at 3.25, 2 at 3.38 and 2 at 3.56 Å)"}, "lowest_mixture_of_other_formulas": [{"formula": "BaCl2", "space_group": "Pnma", "share_of_atoms": 0.562, "formation_energy_eV_per_atom": -3.03, "structure_is_from": "the Materials Project"}, {"formula": "Ba3Rh", "space_group": "C2/m", "share_of_atoms": 0.393, "formation_energy_eV_per_atom": -0.191, "structure_is_by_analogy": true}, {"formula": "Ba2Rh3", "space_group": "Cmce", "share_of_atoms": 0.045, "formation_energy_eV_per_atom": -0.186, "structure_is_from": "OQMD"}], "energy_above_that_mixture_meV_per_atom": 41}, "structure": {"cell": {"a": 8.066, "b": 9.16, "c": 7.815, "beta": 110.4}, "sites": [["Ba", "4g", 0.2304, 0.1058, 0.4936], ["Ba", "4g", 0.2318, 0.3538, 0.9749], ["Rh", "2e", 0, 0.8611, 0.25], ["Cl", "2e", 0, 0.3838, 0.25], ["Cl", "2f", 0.5, 0.1434, 0.25], ["Cl", "2f", 0.5, 0.6065, 0.25]], "relaxed_in": "r²SCAN+rVV10", "before_relaxation": {"source": "a calculated one from the Alexandria database", "space_group": "P2/c", "cell": {"a": 8.273, "b": 9.495, "c": 7.908, "beta": 109.4}, "sites": [["Ba", "4g", 0.224, 0.1049, 0.496], ["Ba", "4g", 0.2319, 0.3494, 0.9724], ["Rh", "2e", 0, 0.8721, 0.25], ["Cl", "2e", 0, 0.394, 0.25], ["Cl", "2f", 0.5, 0.1484, 0.25], ["Cl", "2f", 0.5, 0.5975, 0.25]]}}, "notes_on_the_results": {"notes": ["The hull is built from a list of measured and predicted phases of these elements, in the same method. Most of those were relaxed by a learned potential and then loosely by DFT, which in a few left the potential's cell as it was. Unlike the crystal, the competing phases and elements weren't searched for opposed orders of spins that no one atom holds, which could lower some of them.", "Through its 4 Cl, Ba1 shares edges with 5 Ba, and corners with 10 Ba (Ba–Cl–Ba 80 to 178°). Through its 5 Cl, Ba2 shares edges with 8 Ba, and corners with 9 Ba (Ba–Cl–Ba 80 to 178°). That count leaves out Rh.", "Each spin is spread over several atoms or lies between them. The spin density's absolute value adds up to 1.13 μB per formula unit, and the moments within atomic spheres, without their signs, to 0.07. The state that counts as parallel spins has a net moment of 0.37 μB per formula unit, though part of that state's own spin density is opposed, so that its absolute value adds up to 0.77. DFT often gives a metal weak moments that the real one lacks, so this one's may not be real."], "on_the_method": {"known_error": "On compounds with a large volume per atom in our tests, it missed measured formation enthalpies by 0.06 eV per atom and volumes by 1.7% on average. Its competing phases and elements may have used any of our builds. Put on one zero, their energies agreed within 0.13 meV per atom in nine of ten, but about one magnetic run in fifty ended in another state."}}, "run_times": {"relaxation_and_ground_state": ["The learned potential PET-MAD, first guess at the structure, which DFT may not use (16 atoms): 13 s on 4 vCPUs (AMD EPYC).", "r²SCAN+rVV10 single point (16 atoms, 16 k-points, spin-polarised): 37 s on 4 vCPUs (Intel Xeon).", "r²SCAN+rVV10 single point, 11 runs: from 11 s (16 atoms, 60 k-points, light settings) to 89 s (16 atoms, 180 k-points, spin-polarised) on 16 vCPUs (Intel Xeon), summing to 6.8 min.", "r²SCAN+rVV10 relaxation, 2 runs (16 atoms, 72 k-points): 25 s (5 steps) and 1.7 min (spin-polarised, 6 steps) on 16 vCPUs (Intel Xeon).", "r²SCAN+rVV10 single point, 23 runs (spin-polarised): from 63 s (32 atoms, 18 k-points, light settings) to 8.1 min (16 atoms, 180 k-points) on 4 vCPUs (Intel Xeon), summing to 66 min.", "r²SCAN+rVV10 single point, 6 runs (spin-polarised): from 2.1 min (32 atoms, 96 k-points) to 4.2 min (16 atoms, 180 k-points) on 16 vCPUs (Intel Xeon), summing to 20 min.", "r²SCAN+rVV10 relaxation (32 atoms, 90 k-points, spin-polarised, 6 steps): 2.6 min on 16 vCPUs (Intel Xeon).", "r²SCAN+rVV10 single point with band energies, 3 runs (32 atoms, 90 k-points, spin-polarised): from 2.3 min (bands at 49 k-points) to 8.8 min (bands at 96 k-points) on 16 vCPUs (Intel Xeon), summing to 14 min.", "Together these used 16 vCPU-hours."]}}